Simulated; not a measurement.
{"formula": "GaAl3As4", "space_group": "P-43m", "property": "point defect", "of": {"defect": "As on Ga's site"}, "method": {"name": "r²SCAN supercell at one k-point, searched from several starting structures in PBEsol, corrected for its size, and set against HSE06's band edges", "program": "VASP 6.6.1, with our DFT code for the band edges and the permittivity, and pydefect 0.10.1 for the correction", "known_error": "This sort of defect wasn't checked systematically, but donors' levels deeper than 0.1 eV were 0.4 eV from measured ones on average, and anion vacancies' 0.6 eV; formation energies were 0.5 eV off for Schottky and Frenkel pairs, nearly all in halides, and a like calculation of neutral oxygen vacancies was 0.8 eV off."}, "notes": ["Only the nearest neighbours are listed, so longer bonds may be left out.", "The remaining notes are on the crystal's structure and ground state.", "The gap in r²SCAN is typically 20 to 30% too narrow, by our tests."], "caution": "Some of these results are doubtful; see the notes after them.", "structure": {"cell": {"a": 5.677}, "sites": [["Ga", "1a", 0, 0, 0], ["Al", "3c", 0, 0.5, 0.5], ["As", "4e", 0.2504, 0.2504, 0.2504]], "relaxed_in": "r²SCAN", "starting_structure": "an ordered model of a disordered alloy, made by putting other elements into a structure from the Materials Project or the Crystallography Open Database and relaxing it with the learned potential PET-OMat"}, "values": {"host_band_gap_eV": 1.9, "stable_charges": [2, 1, 0], "transition_levels": [{"charges": "+2/+1", "above_valence_band_eV": 0.52, "below_conduction_band_eV": 1.38}, {"charges": "+1/0", "above_valence_band_eV": 0.98, "below_conduction_band_eV": 0.92}], "formation_energy_with_fermi_level_at_valence_band_top_eV": {"+2": 0.01, "+1": 0.53, "0": 1.51, "-1": 3.63, "-2": 5.68}, "formation_energy_with_fermi_level_in_mid_gap_eV": 1.48, "growth_for_these_energies": {"favours_the_defect": "most", "chemical_potentials_from_elements_at_0_K_eV": {"As": 0.0, "Ga": -0.91}, "in_equilibrium_with": ["elemental As", "solid AlAs from the Materials Project"]}, "opposite_growth": {"chemical_potentials_from_elements_at_0_K_eV": {"As": -0.91, "Ga": 0.0}, "in_equilibrium_with": ["elemental Ga", "solid AlAs from the Materials Project"], "adds_to_formation_energy_eV": 1.81}, "unpaired_electrons": {"+2": 0, "+1": 1, "0": 0}, "capture_of_a_carrier": {"charge_before": 0, "captures": "hole", "zero_phonon_line_eV": 0.98, "relaxation_energy_eV": 0.1, "mean_phonon_energy_meV": null, "huang_rhys_factor": null, "classical_barrier_to_nonradiative_capture_eV": null, "emission_peak_if_radiative_eV": 0.87, "emission_width_at_300_K_eV": 0.17}}, "ground_state": {"method": "r²SCAN", "program": "our DFT code", "energy_above_hull_meV_per_atom": 3, "magnetic_order": "none"}, "notes_on_the_results": {"notes": ["Charges from +2 to −2 were calculated, in a supercell of 48 atoms whose images lie 9.8 Å apart. There, at one mean-value k-point, away from Γ, VASP relaxed 15 defect structures with PBEsol, and then, with r²SCAN, the best at each charge that the defect held. A relaxation stops, often at its first step in the second functional, once it is predicted to gain under 4 meV more in the first or 8 meV in the second, and that gain is counted. One that runs out of steps may have up to 50 meV left. The size correction (after Kumagai and Oba) uses a static permittivity of 11.0.", "Aligned by the mean electrostatic potential, HSE06's valence-band top lies 0.21 eV below r²SCAN's, and its conduction-band bottom 0.18 eV above r²SCAN's, whose gap is 1.51 eV with the supercell's settings. Unless it is said below, a deep level stays put while those edges move, so its depth changes by that edge's shift.", "No negative state was found to be stable in the gap (though the crossing (0/−1) lies only 0.22 eV inside the conduction band).", "At a charge of +2, it has 4 As at 2.48 Å, where Ga had 4 As at 2.46 Å. At a charge of +1, with one unpaired electron and 75% of the atoms' spin on five As, it has 4 As at 2.54 Å, where Ga had 4 As at 2.46 Å. At a charge of 0, it has 4 As at 2.59 Å, where Ga had 4 As at 2.46 Å.", "At a charge of −2 it or the atoms near it can rearrange, but the best such structure that was found misses being stable by 0.37 eV where it comes nearest: it has 3 As at 2.56 to 2.63 Å, where Ga had 4 As at 2.46 Å, and lies 0.9 Å off the site.", "These energies put the crystal 3 meV per atom above its competing phases of other formulas, which is within the functional's error, so it is taken as level with them, which narrows the chemical potentials' range or fixes them.", "At a charge of 0 the defect can capture a hole from the valence-band top, which frees 0.98 eV. The atoms then move, by 1.2 amu^½ Å in mass-weighted distance, and give 0.10 eV to phonons, so the emission peaks at 0.87 eV. Of that relaxation, 0.03 eV is the correction for the cell's size, mostly for the ions' polarisation beyond it. The motion and its forces are only those within the cell. They relax too little within the cell for the phonons' energy to be told from noise, but by a classical estimate the band is 0.17 eV wide at half its height at 300 K. As it came, that energy is 36 meV, for a Huang–Rhys factor of 2.9, which is only for information. The two states' parabolas cross 1.8 eV up, which is the classical barrier to capture without light. Any error in HSE06's gap passes into these energies. With so little relaxation the barrier can't be told from noise either. In our tests in GaN, this method's emission peaks were 0.15 to 0.9 eV too low."]}, "run_times": {"this_property": ["Our DFT code, r²SCAN single point (8 atoms, 54 k-points): 6 s on 4 vCPUs (AMD EPYC).", "Our DFT code, HSE06 single point with band energies (8 atoms, 54 k-points, bands at 1 k-point): 14 s on 16 vCPUs (AMD EPYC).", "Our DFT code, r²SCAN single point with band energies (8 atoms, 5×5×5 k-mesh, bands at 4 k-points): 4 s on 4 vCPUs (AMD EPYC).", "Our DFT code, r²SCAN DFPT Γ-point phonons, permittivity and Born charges with their ground state (8 atoms, 5×5×5 k-mesh, 5×5×5 k-mesh for the density and further k-points of its own for the field's response): 24 s on 16 vCPUs (AMD EPYC).", "pydefect, finite-size charge corrections, 16 runs: 2 to 3 s each on 4 vCPUs (AMD EPYC), summing to 36 s.", "Its runs, timed or not, include those on the perfect crystal, and any on an element, but not those behind its hull of competing phases."]}}